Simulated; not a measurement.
{"formula": "Ag3ReCl8", "space_group": "C222", "property": "magnetic ground state among collinear orders", "method": {"name": "r²SCAN+rVV10", "program": "dft", "known_error": "On oxides and halides that come out as metals without a U in our tests, it told rightly whether a magnet has a net moment or is an antiferromagnet in 25 of 44, and gave moments to 32 of 38 that have no magnetic order. Its competing phases and elements may have used any of our builds. Put on one zero, their energies agreed within 0.13 meV per atom in nine of ten, but about one magnetic run in fifty ended in another state."}, "notes": ["The moments are spins alone, and a site's is that within a sphere whose radius is about 0.4 of its atom's shortest bond. That holds only a third to three quarters of a 4d or 5d ion's spin.", "A label such as Ag1 counts that element's sites, in the structure's order.", "The values with spin–orbit coupling rest on a further run, with no atom moved and the spins started along c. All the others leave it out.", "The polarisation is averaged over about 0.1 eV.", "Without a U, r²SCAN+rVV10 can turn an insulating oxide or halide with moments into a metal.", "The magnetic orders were compared without spin–orbit coupling, which is strong on Re, and can change which is lowest.", "r²SCAN+rVV10 can give a metal moments that are too large, or that the real one lacks, and can choose the wrong order."], "caution": "Some of these results are doubtful; see the notes after them.", "structure": {"cell": {"a": 6.978, "b": 10.839, "c": 7.818}, "sites": [["Ag", "2a", 0, 0, 0], ["Ag", "4k", 0.25, 0.25, 0.7635], ["Re", "2d", 0, 0, 0.5], ["Cl", "4g", 0, 0.2286, 0], ["Cl", "4h", 0, 0.2187, 0.5], ["Cl", "8l", 0.2399, -0.0037, 0.7101]], "relaxed_in": "r²SCAN+rVV10", "starting_structure": "a calculated one from the Alexandria database"}, "values": {"magnetic_order": "ferromagnetic", "kind_of_order_is_decided_in_this_method": false, "net_moment_μB_per_formula_unit": 2.33, "magnetisation_T": 0.092, "site_moments_μB": {"Ag1": -0.1, "Ag2": -0.03, "Re": 1.64, "Cl1": -0.05, "Cl3": 0.04}, "spin_polarisation_at_fermi_level_percent": 66, "with_spin_orbit": {"sizes_of_spin_moments_μB": {"Re": 1.59}, "net_spin_moment_μB_per_formula_unit": 2.19}, "without_it_on_the_same_k_points": {"sizes_of_spin_moments_μB": {"Re": 1.64}, "net_spin_moment_μB_per_formula_unit": 2.25}, "list_of_orders": [{"order": "parallel spins", "energy_meV_per_magnetic_atom": 0}, {"order": "spins opposed in all of the Re–Re pairs at 6.45 Å and none at 7.82 Å", "energy_meV_per_magnetic_atom": 0.5}, {"order": "spins opposed in 1/4 of the Re–Re pairs at 6.45 Å and none at 7.82 Å", "energy_meV_per_magnetic_atom": 20}, {"order": "spins opposed in half of the Re–Re pairs at 6.45 Å and none at 7.82 Å", "energy_meV_per_magnetic_atom": 29}]}, "ground_state": {"method": "r²SCAN+rVV10", "program": "dft", "energy_above_hull_meV_per_atom": 22}, "notes_on_the_results": {"notes": ["By their coarse meshes of k-points, the list's energies can be several meV off.", "The magnetic order is undecided, since the lowest states are too close to rank with confidence. One of them has opposed spins and no net moment, and the values are for another.", "This is the lowest state found from 14 collinear starts. The list's distances and energies, per Re, are from rougher runs with fewer k-points, on the structure relaxed from parallel spins. With the full k-points, and relaxed only where that promised a gain, the best other state lies 0.2 meV per Re higher. The list leaves out further states, from +35 up.", "The ground state's Fermi level lies about 0.6 eV below a gap of about 0.5 eV, with 1 hole between them for every 12 atoms. It isn't a half-metal: the minority spin has a gap of 0.79 eV, but the Fermi level lies 0.27 eV below it."]}}